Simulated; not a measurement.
{"formula": "MoNi8", "space_group": "I4/mmm", "property": "magnetic ground state among collinear orders", "method": {"name": "r²SCAN", "program": "dft", "known_error": "On metals of V to Ni other than oxides and halides in our tests, it told rightly whether a magnet has a net moment or is an antiferromagnet in 82 of 96, made strong magnets' net moments 14% too large on average, and gave moments to 13 of 22 that have no magnetic order. Its competing phases and elements may have used any of our builds. Put on one zero, their energies agreed within 0.13 meV per atom in nine of ten, but about one magnetic run in fifty ended in another state."}, "notes": ["The moments are spins alone, and a site's is that within a sphere whose radius is about 0.4 of its atom's shortest bond.", "A label such as Ni1 counts that element's sites, in the structure's order.", "Moments that are too large can reverse the polarisation's sign, as they do in iron.", "In our tests r²SCAN made most magnetic metals' net moments too large, a few by over half. A weak moment can be several times too large, and even a large one may not be real."], "caution": "Some of these results are doubtful; see the notes after them.", "values": {"magnetic_order": "ferromagnetic", "kind_of_order_is_decided_in_this_method": true, "net_moment_μB_per_formula_unit": 1.74, "magnetisation_T": 0.21, "site_moments_μB": {"Mo": -0.07, "Ni1": 0.17, "Ni2": 0.34}, "spin_polarisation_at_fermi_level_percent": -53, "list_of_orders": [{"order": "parallel spins", "energy_meV_per_magnetic_atom": 0}, {"order": "spins opposed in all of the Ni2–Ni2 pairs at 3.54 Å (0.3 μB on only half of the Ni)", "energy_meV_per_magnetic_atom": 8.2}, {"order": "no moments", "energy_meV_per_magnetic_atom": 8.3}]}, "structure": {"cell": {"a": 7.48, "c": 3.516}, "sites": [["Mo", "2a", 0, 0, 0], ["Ni", "8h", 0.3329, 0.3329, 0], ["Ni", "8i", 0.3346, 0, 0]], "relaxed_in": "r²SCAN", "starting_structure": "a calculated one from the Alexandria database"}, "ground_state": {"method": "r²SCAN", "program": "dft", "energy_above_hull_meV_per_atom": 28}, "notes_on_the_results": {"notes": ["By their coarse meshes of k-points, the list's energies can be several meV off.", "The polarisation is averaged over about 0.1 eV, and is negative since it favours the minority spin.", "DFT often gives a metal weak moments that the real one lacks, so this one's may not be real.", "This is the lowest state found from 31 collinear starts. The list's distances and energies, per magnetic atom, are from rougher runs with fewer k-points, on the structure relaxed from parallel spins. The atoms that count as magnetic here are half of the Ni."]}}